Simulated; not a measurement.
{"formula": "KLiPaCl6", "space_group": "P-31c", "property": "band gap", "method": {"name": "HSE06, without phonons or spin–orbit coupling", "program": "dft", "known_error": "We have no test on such magnets, and in our tests on four magnetic dioxides of actinides HSE06 missed the measured gap by 0.3 eV on average."}, "notes": ["Spin–orbit coupling, which is left out, splits a partly filled f shell, and may change this gap markedly.", "The remaining notes are on the crystal's structure and ground state.", "Few compounds of Pa have been made, so a missing competing phase is likelier than usual.", "A partly filled 5f shell has several states in r²SCAN, and a calculation can end in one that is up to 0.1 eV per atom above the lowest, with another gap and another ranking of the magnetic orders.", "r²SCAN puts the filled 5f levels of protactinium too high and the empty ones too low, so the real gap may be much wider than r²SCAN's, as it was by 1.5 to 2 eV in our tests of three dioxides.", "r²SCAN+rVV10 can choose the wrong magnetic order, or give one to a crystal that really has none."], "caution": "The crystal's structure or ground state is in some doubt; see the notes after the results.", "structure": {"cell": {"a": 6.745, "c": 13.331}, "sites": [["K", "2b", 0, 0, 0], ["Li", "2c", "1/3", "2/3", 0.25], ["Pa", "2d", "2/3", "1/3", 0.25], ["Cl", "12i", 0.0083, 0.3702, 0.1378]], "relaxed_in": "r²SCAN+rVV10", "starting_structure": "a calculated one from the Alexandria database"}, "values": {"band_gap_eV": 3.47, "gap_type": "direct", "valence_top_at": "M", "conduction_bottom_at": "M", "least_direct_gap_eV": 3.47, "band_gap_with_spin_orbit_eV": null}, "ground_state": {"method": "r²SCAN+rVV10", "program": "dft", "energy_above_hull_meV_per_atom": 10, "band_gap_eV": 1.35, "band_gap_with_spin_orbit_eV": 1.07, "magnetic_order": "ferromagnetic", "kind_of_order_is_decided_in_this_method": false}, "notes_on_the_results": {"notes": ["Both edges belong to the majority spin.", "HSE06 with spin–orbit coupling isn't set up here for magnets. The change that the coupling makes in r²SCAN+rVV10 would leave a gap of 3.19 eV, but what it does to this partly filled shell there needn't hold in HSE06.", "The remaining notes are on the crystal's structure and ground state.", "The ground state's moments on protactinium are the spins alone, without the orbital moments that spin–orbit coupling brings. The real moments on protactinium, and their order, may be quite different, or they may vanish.", "The magnetic order is undecided, since the lowest states are too close to rank with confidence."]}, "run_times": {"this_property": ["HSE06 single point with band energies (18 atoms, 18 k-points, bands at 3 k-points, spin-polarised): 3.5 min on 16 vCPUs (Intel Xeon).", "HSE06 single point with band energies (18 atoms, 18 k-points, bands at 3 k-points, spin-polarised): 2.2 min on 32 vCPUs (Intel Xeon).", "PBEsol+U single point, 2 runs (18 atoms, 12 k-points, spin-polarised): 14 to 15 s each on 4 vCPUs (Intel Xeon).", "PBEsol+U search for the lowest filling of the orbitals (18 atoms, 12 k-points, spin-polarised, light settings): 43 s on 4 vCPUs (Intel Xeon).", "Together these used 2.2 vCPU-hours."]}}